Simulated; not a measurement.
{"formula": "Na2PdCl4", "space_group": "P4/ncc", "property": "surface energy and band edges", "of": {"face": "(0 0 1)", "termination": "PdCl4, with 4 Na at 1.34 Å beneath it as cut"}, "method": {"name": "r²SCAN on a slab, with HSE06 for the band edges that are marked so", "program": "our DFT code", "known_error": "In our tests on ten faces, ionisation energies were on average 0.4 eV off in HSE06 and 0.8 in r²SCAN, and up to 1.1 and 1.7 too low (MgO), and seven faces' affinities 0.3 and 0.4 eV off on average, and up to 0.9 and 1.2; the surface energy is untested."}, "notes": ["The band edges are the crystal's own, and leave out the face's states in the gap.", "The cut breaks 8.7 Na–Cl (2.81 Å) bonds per nm², for the two new faces together.", "The slab is bare and stoichiometric. A learned potential (PET-OMat) chose its cut and starting positions, from which r²SCAN relaxed it, with its middle held. A reconstruction may have been missed.", "The remaining notes are on the crystal's structure and ground state.", "In our tests on compounds of Rh, Ir, Pd, Pt or Au with oxygen or a halogen, the gap in r²SCAN was typically 30 to 50% narrower than HSE06's, which may itself be too wide."], "caution": "The crystal's structure or ground state is in some doubt; see the notes after the results.", "structure": {"origin_choice": 2, "cell": {"a": 9.597, "c": 7.437}, "sites": [["Na", "8f", 0.0571, 0.9429, 0.25], ["Pd", "4c", 0.25, 0.25, 0.0663], ["Cl", "16g", 0.0144, 0.1947, 0.0707]], "relaxed_in": "r²SCAN", "starting_structure": "a measured one from the Crystallography Open Database", "slab": {"atoms": 84, "thickness_A": 22.3, "surface_cell": {"a": 9.6, "b": 9.6, "gamma": 90.0}}}, "values": {"surface_energy_J_per_m2": 0.17, "ionisation_energy_eV": 6.92, "electron_affinity_eV": 5.46, "ionisation_energy_hse06_eV": 7.88, "electron_affinity_hse06_eV": 4.98, "gap_at_face_eV": 1.27, "filled_surface_states_above_valence_top_eV": 0.19, "tensile_surface_stress_averaged_over_directions_N_per_m": 0.1, "outer_atoms_move_out_from_slab_middle_A": {"Cl": -0.01, "Pd": -0.05}}, "ground_state": {"method": "r²SCAN", "program": "our DFT code", "energy_above_hull_meV_per_atom": 0, "magnetic_order": "none"}, "notes_on_the_results": {"notes": ["The remaining notes are on the crystal's structure and ground state.", "Only estimates put some other structures of this formula higher, so one may still be lower. They rest on stored DFT results in ABINIT's r²SCAN, shifted by a fit to the scale of our DFT code's r²SCAN. Only the shift depends on structures that a learned potential relaxed."]}, "run_times": {"this_property": ["The learned potential PET-OMat, first guess at the structure, which DFT may not use (28 atoms): 13 s on 4 vCPUs (AMD EPYC).", "The learned potential PET-OMat, screening and relaxations of candidate slabs, 4 runs: from 1.9 min (at most 128 atoms, 1 face) to 6.9 min (at most 200 atoms, 1 face) on 16 vCPUs, summing to 18 min.", "Our DFT code, r²SCAN relaxation in a fixed cell, 6 runs (cell with vacuum): from 17 s (56 atoms, 4 k-points, 4 steps) to 73 s (84 atoms, 4 k-points, 5 steps) on 16 vCPUs, summing to 3.6 min.", "Our DFT code, r²SCAN single point, 9 runs (cell with vacuum): from 9 s (56 atoms, 4 k-points) to 72 s (84 atoms, 6 k-points) on 16 vCPUs, summing to 3.6 min.", "Our DFT code, r²SCAN single point, 3 runs (28 atoms): from 13 s (3×3×3 k-mesh) to 25 s (30 k-points) on 4 vCPUs (AMD EPYC), summing to 52 s.", "Our DFT code, r²SCAN single point with band energies, 3 runs (84 atoms, cell with vacuum): from 42 s (9 k-points, bands at 14 k-points) to 63 s (6 k-points, bands at 14 k-points) on 16 vCPUs (AMD EPYC), summing to 2.5 min.", "Our DFT code, r²SCAN single point with band energies, 2 runs (28 atoms, bands at 1 k-point): 18 s (3×3×3 k-mesh) and 23 s (36 k-points) on 4 vCPUs (Intel Xeon).", "Our DFT code, HSE06 single point with band energies (28 atoms, 36 k-points, bands at 1 k-point): 40 s on 32 vCPUs (AMD EPYC).", "Our DFT code, HSE06 single point, 3 runs (56 atoms, cell with vacuum): from 68 s (2 k-points) to 4.1 min (4 k-points) on 16 vCPUs, summing to 8.3 min.", "Together these used 10 vCPU-hours.", "These runs were for 3 cuts of its faces together."]}}